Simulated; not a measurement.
{"formula": "Ti2VPdN", "space_group": "P4/mmm", "property": "magnetic moments under pressure", "method": {"name": "r²SCAN, from cells of slightly less and more volume with the shape and atoms relaxed, at 0 K", "program": "dft", "known_error": "In our tests of r²SCAN on three strongly magnetic metals, the net moment's fall with pressure was within 12% of the measured one in two of them, but three times too small in YFe₂, and in 29 crystals whose d ln m/d ln V was 1 or more, another meta-GGA found no magnetic order in half, and typically differed by a factor of two in the rest."}, "notes": ["The remaining notes are on the crystal's structure and ground state.", "r²SCAN can give a metal moments that are too large, or that the real one lacks, and can choose the wrong order."], "structure": {"cell": {"a": 4.127, "c": 3.897}, "sites": [["Ti", "2e", 0, 0.5, 0.5], ["V", "1a", 0, 0, 0], ["Pd", "1c", 0.5, 0.5, 0], ["N", "1b", 0, 0, 0.5]], "relaxed_in": "r²SCAN", "starting_structure": "a calculated one from the Alexandria database"}, "values": {"log_moment_slope_with_log_volume": 1.36, "hydrostatic_bulk_modulus_GPa": 197}, "ground_state": {"method": "r²SCAN", "program": "dft", "energy_above_hull_meV_per_atom": 17, "magnetic_order": "antiferromagnetic"}, "notes_on_the_results": {"notes": ["With 2% less and more volume (steps of 0.02 in ln V), and the shape and atoms relaxed, in the same magnetic order, the pressure changes by +4.12 and −3.77 GPa, which is a bulk modulus of 197 GPa. Each 1% of volume changes a by 0.33% and c by 0.33%.", "The integral of the spin density's size, which is 0.44 μB per atom, changes by −2.72% when squeezed and by +2.71% when stretched, so d ln m/d ln V is 1.36."]}, "run_times": {"this_property": ["r²SCAN relaxation in a fixed cell, 5 runs (10 atoms, 648 k-points, spin-polarised, 1 step): 12 to 22 s each on 16 vCPUs (Intel Xeon), summing to 87 s."]}}